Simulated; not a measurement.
{"material": "CaSi2", "space_group": "R-3m (166)", "method": "Plane-wave PAW DFT in our DFT code, on a perfect, fully ordered crystal, which may really be disordered, or stable only at another pressure or temperature. The main method, r²SCAN, relaxed it at 0 K within its space group, and searched its primitive cell for a lower electronic or magnetic state. Its Fermi surface is in r²SCAN, PBEsol, LAK (the meta-GGA of Lebeda, Aschebrock and Kümmel) and HSE06, all from that structure and any moments, with no further search. Spin–orbit coupling is left out unless it's named. The interpolated bands were cut into sheets at a row of energies, for a thermal mean at 295 K, and Chambers's formula was summed over the electrons' semiclassical orbits on them, without magnetic breakdown. Except in any section on phonons, the scattering isn't calculated. Every state is assumed to have either the same mean free path λ or the same relaxation time, whose size then cancels from the weak-field Hall coefficient.", "definitions": "The Hall tensor R is that of E = (R B) × J, and is negative for electrons. Its mean is a third of its trace. The Hall density is 1/|eR|, from that mean, and counts the carriers only for a single round pocket. ρλ is the resistivity times an equal path, and its mean is that of the mean conductivity. The Hall mobility is the size of the mean R over the mean resistivity, so in an anisotropic metal it mixes directions. It's left out where the anisotropy is extreme, or puts it above the mobility for every choice of axes. The ballistic conductance is per area of the named plane. x lies along a, y in the plane of a and b, and z at right angles to both.", "tests": "Our tests, as shares of a Hall tensor's largest component (or of 0.5e-10 m³/C, if that is more), for assumed scattering: in the main method, finer meshes and sheets moved about 4,000 metals' tensors at 0 K by a median 0.3%, about one in 100 by over 10%, and the worst by 56%. Our own sum over the triangles stands in for the orbits where the usual sheets failed, where ρλ differs over tenfold between directions, or where the tensors at 0 and 295 K lie very far apart. In PBEsol, VASP with BoltzTraP2 repeated 131 cells of up to 8 atoms within a median 2.5% for equal paths and 5% for equal times, though a tenth were over about 20% off, and the worst 73%. The finer settings moved the mean transverse magnetoresistance at 100 T nm by a median 0.3% of itself and up to 20%, where it's over 0.001%. HSE06's k-mesh is twice as coarse as the others', and neither it nor the phonons' meshes were tested.", "lab_check": "Our Hall coefficients missed their lab check, which was fixed beforehand for equal paths. In 15 nonmagnetic compounds at room temperature, two of them silicides and none an aluminide, the main method's differed from the measured ones by a median 59%, with one sign wrong, and 5 of 14 elements' signs were wrong too. For equal times the compounds' differed by 57%, with no sign wrong. With the phonons' own scattering they differed by 39%, with no sign wrong, in the 14 that gave a value. Most of the measurements are of films or were read off figures, and three doubtful ones were left out. Other studies of three of our worst misses, which we looked for only afterwards, differ from those used by up to tenfold and lie nearer to ours, so these figures may overstate our errors up to twofold.", "series": ["The Ca–Si system: Hall coefficients"], "doubts": ["Some of these results are doubtful; see the notes after them."], "with_the_phonons'_scattering": "Its phonons weren't calculated, so its stability is unchecked too.", "Hall_coefficient_at_295_K_for_assumed_scattering_1e-10_m3_C": {"r²SCAN": {"equal_mean_free_paths": {"field along a": 10.3, "field along c": -18.9, "mean": 0.577}, "equal_relaxation_times": {"field along a": 11.3, "field along c": -10.3, "mean": 4.11}}, "PBEsol": {"equal_mean_free_paths": {"field along a": 8.49, "field along c": -14.1, "mean": 0.955}, "equal_relaxation_times": {"field along a": 7.65, "field along c": -8.92, "mean": 2.12}}, "LAK": {"equal_mean_free_paths": {"field along a": 11.7, "field along c": -25.2, "mean": -0.601}, "equal_relaxation_times": {"field along a": 16.3, "field along c": -10.9, "mean": 7.25}}, "HSE06": {"equal_mean_free_paths": {"field along a": 11.4, "field along c": -23.0, "mean": -0.031}, "equal_relaxation_times": {"field along a": 14.6, "field along c": -10.5, "mean": 6.27}}}, "its_mean_for_equal_paths": {"sign": "The methods disagree on its sign.", "range_across_methods_1e-10_m3_C": 1.56, "as_percent_of_their_mean_size": 290.0, "equal_times_give_the_opposite_sign_in": ["LAK"]}, "by_band_in_r²SCAN_for_equal_paths": {"about": "The bands near the Fermi level, upwards in energy, but for those with next to no part. Two that a screw axis sticks together on a face of the zone count as one.", "bands": [{"percent_of_the_conductivity": 39.1, "part_of_the_mean_Hall_coefficient_1e-10_m3_C": 10.7}, {"percent_of_the_conductivity": 60.9, "part_of_the_mean_Hall_coefficient_1e-10_m3_C": -10.1}]}, "magnetoresistance": {"about": "The rise of the resistivity in a field, in % and to no finer than 0.001, for equal paths. It depends only on the field times the path. A mean is over fields and currents along x, y and z. These values have no lab check.", "transverse_mean": {"r²SCAN": {"100 T nm": 0.52, "1000 T nm": 29.0}, "PBEsol": {"100 T nm": 0.47, "1000 T nm": 25.0}, "LAK": {"100 T nm": 0.6, "1000 T nm": 34.0}, "HSE06": {"100 T nm": 0.56, "1000 T nm": 31.0}}, "longitudinal_mean": {"r²SCAN": {"100 T nm": 0.12, "1000 T nm": 3.4}, "PBEsol": {"100 T nm": 0.13, "1000 T nm": 3.8}, "LAK": {"100 T nm": 0.13, "1000 T nm": 3.4}, "HSE06": {"100 T nm": 0.12, "1000 T nm": 3.1}}, "in_r²SCAN_at_100_T_nm": {"field along x": {"current along x": 0.088, "current along y": 0.2, "current along z": 0.4}, "field along y": {"current along x": 0.2, "current along y": 0.088, "current along z": 0.4}, "field along z": {"current along x": 0.97, "current along y": 0.97, "current along z": 0.18}}}, "Fermi_surface": {"r²SCAN": {"rho_lambda_1e-16_ohm_m2": {"along a": 37.6, "along c": 78.0, "mean": 45.5}, "mean_speed_1e5_m_s": 6.5, "ballistic_conductance_1e15_S_m2": {"(0001)": 0.1, "(10-10)": 0.18, "(11-20)": 0.179, "(10-11)": 0.181}}, "PBEsol": {"rho_lambda_1e-16_ohm_m2": {"along a": 32.9, "along c": 64.9, "mean": 39.4}, "mean_speed_1e5_m_s": 6.49, "ballistic_conductance_1e15_S_m2": {"(0001)": 0.117, "(10-10)": 0.206, "(11-20)": 0.205, "(10-11)": 0.208}}, "LAK": {"rho_lambda_1e-16_ohm_m2": {"along a": 43.2, "along c": 89.9, "mean": 52.2}, "mean_speed_1e5_m_s": 6.19, "ballistic_conductance_1e15_S_m2": {"(0001)": 0.0887, "(10-10)": 0.158, "(11-20)": 0.157, "(10-11)": 0.158}}, "HSE06": {"rho_lambda_1e-16_ohm_m2": {"along a": 41.0, "along c": 82.4, "mean": 49.2}, "mean_speed_1e5_m_s": 7.03, "ballistic_conductance_1e15_S_m2": {"(0001)": 0.0941, "(10-10)": 0.166, "(11-20)": 0.165, "(10-11)": 0.167}}}, "at_0_K": {"Hall_coefficient_1e-10_m3_C": {"r²SCAN": {"equal_mean_free_paths": {"field along a": 10.4, "field along c": -18.9, "mean": 0.614}, "equal_relaxation_times": {"field along a": 11.3, "field along c": -10.4, "mean": 4.05}}, "LAK": {"equal_mean_free_paths": {"field along a": 11.8, "field along c": -25.0, "mean": -0.469}, "equal_relaxation_times": {"field along a": 16.3, "field along c": -11.0, "mean": 7.18}}, "HSE06": {"equal_mean_free_paths": {"field along a": 11.5, "field along c": -22.9, "mean": 0.027}, "equal_relaxation_times": {"field along a": 14.6, "field along c": -10.6, "mean": 6.21}}}, "largest_change_of_a_component_with_finer_meshes_and_sheets_in_r²SCAN": {"equal_mean_free_paths": {"1e-10_m3_C": 0.005, "percent_of_the_largest_component": 0.0}, "equal_relaxation_times": {"1e-10_m3_C": 0.01, "percent_of_the_largest_component": 0.1}}}, "copper_calculated_likewise": {"Hall_coefficient_at_295_K_1e-10_m3_C": {"with_the_phonons'_scattering": {"r²SCAN": -0.399, "PBEsol": -0.389, "RPBE": -0.477}, "equal_mean_free_paths": {"r²SCAN": -0.357, "PBEsol": -0.358, "LAK": -0.35, "HSE06": -0.375}, "equal_relaxation_times": {"r²SCAN": -0.452, "PBEsol": -0.453, "LAK": -0.444, "HSE06": -0.472}}, "transverse_magnetoresistance_at_100_T_nm_percent": {"r²SCAN": 0.027, "PBEsol": 0.027, "LAK": 0.027, "HSE06": 0.028}}, "structure_in_r²SCAN": {"conventional_cell": {"lengths_A": [3.8689, 3.8689, 30.3223], "angles_deg": [90.0, 90.0, 120.0]}, "primitive_vectors_A": [[1.9345, 1.1169, 10.1074], [-1.9345, 1.1169, 10.1074], [0.0, -2.2337, 10.1074]], "fractional_sites": [["Ca", 0.9199, 0.9199, 0.9199], ["Ca", 0.0801, 0.0801, 0.0801], ["Si", 0.6533, 0.6533, 0.6533], ["Si", 0.3467, 0.3467, 0.3467], ["Si", 0.1824, 0.1824, 0.1824], ["Si", 0.8176, 0.8176, 0.8176]]}, "notes_on_the_results": {"doubts": ["In r²SCAN its bands' parts of the mean Hall coefficient for equal paths nearly cancel, so unequal scattering could change even its sign.", "In r²SCAN its ρλ differs 2.1-fold between directions, so a polycrystal's Hall coefficient can lie far from this mean."]}, "run_times": ["r²SCAN relaxation of the crystal, with a search for lower electronic states, in our DFT code (6 atoms): 158 s on 16 vCPUs (AMD EPYC).", "r²SCAN Fermi sheets at 295 K, with their orbits in a magnetic field, in our DFT code (6 atoms): 22 s on 16 vCPUs (AMD EPYC).", "r²SCAN Fermi sheets at 0 K, with their orbits in a magnetic field, in our DFT code, 2 runs (6 atoms): 22 to 36 s each on 16 vCPUs (AMD EPYC, Intel Xeon).", "PBEsol Fermi sheets at 295 K, with their orbits in a magnetic field, in our DFT code (6 atoms): 45 s on 16 vCPUs (Intel Xeon).", "LAK Fermi sheets at 295 K, with their orbits in a magnetic field, in our DFT code (6 atoms): 29 s on 16 vCPUs (AMD EPYC).", "LAK Fermi sheets at 0 K, with their orbits in a magnetic field, in our DFT code (6 atoms): 18 s on 16 vCPUs (AMD EPYC).", "HSE06 Fermi sheets at 295 K, with their orbits in a magnetic field, in our DFT code (6 atoms): 58 s on 16 vCPUs (Intel Xeon).", "HSE06 Fermi sheets at 0 K, with their orbits in a magnetic field, in our DFT code (6 atoms): 37 s on 16 vCPUs (AMD EPYC)."]}